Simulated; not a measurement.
{"material": "monolayer MoSSe (Se side down) on NiTe₂", "family": "contacts to monolayer semiconductors", "design": {"channel": "Se-down-MoSSe", "contact": "NiTe2", "face": null}, "system": "monolayer MoSSe (Se side down) on NiTe₂", "channel": "MoSSe (Se side down)", "contact": "NiTe₂", "contact_structure": "1T", "contact_face": "(0001)", "method": "One unstrained sheet on a slab of the contact, relaxed in r²SCAN+rVV10 by our DFT code, with 0.1 eV of Gaussian smearing, from a structure that the learned potential PET-MAD had chosen and relaxed. The free sheet's HSE06 band edges, with spin–orbit shifts from r²SCAN in VASP, are placed by the electrostatic potential at the sheet's innermost atoms. The values are the cells' weighted mean.", "check_against_measurements": {"summary": "Against published spectra of 18 monolayers on clean conductors (such as those of Bruix et al.), hole barriers were 0.20 eV off (root mean square, and 0.64 at worst), and the change from one channel to another 0.13 eV off, while three monolayer transistors' electron barriers (Xing et al. and Liu et al.) were 0.16 to 0.63 eV under the calculated ones. The change from one contact to another is much less sure: in those spectra it was 0.23 eV off, no better than predicting no change (0.20), and in devices, mostly of thicker flakes that were calculated as one sheet, it was 0.34 eV off against 0.42, a gain that rests on one laboratory's series, with only 5 of 14 large calculated changes measured at half their size or more. One more measured contact gave no result, as its relaxation didn't settle. A later comparison, with one spectrum each of MoSSe, WSSe, PtTe₂, phosphorene, arsenene and PbI₂ (such as that of Sakano et al.), was worse: their hole barriers were 0.38 eV off (0.73 for phosphorene), and a change of channel 0.41 eV, against 0.73 for predicting none. Beyond those, only the dichalcogenides of Mo and W, PtSe₂, InSe and GaSe were compared. The other properties, the metallic compounds and most of the other contacts weren't.", "properties": {"electron barrier": {"bar": "missed, with an error of 0.23 eV in a change of contact in spectra, against 0.20 for predicting no change, though it met the bar in devices and, over all the spectra, for a change of channel", "least_change_taken_as_resolved": "0.45 eV"}, "hole barrier": {"bar": "missed, with an error of 0.23 eV in a change of contact in spectra, against 0.20 for predicting no change, though it met the bar in devices and, over all the spectra, for a change of channel", "least_change_taken_as_resolved": "0.45 eV"}}, "failed": {"a barrier's change between two contacts, against spectra": "an error in a change of 0.23 eV, against a bar of 0.40 and 0.20 for predicting no change, though it beat that against devices"}}, "limits": "This is an ideal, clean and static contact to an undoped sheet, unlike a metal that is evaporated straight onto one. The free sheet's edges are moved rigidly, which leaves out the contact's screening of the gap and the mixing of their states. Barriers read from transistors can be far lower. Only pure Fe, Co and Ni have spin, and no charge density wave is looked for, though a contact's free top layer can relax into one. The sheet can shift one thin slab's work function by up to about 0.3 eV.", "notes": ["its edges are moved with the potential at its middle, so once carriers enter a band that lies on one side, the barriers can be off by about 0.3 eV"], "definitions": "The electron barrier is the sheet's conduction edge less the Fermi level, and the hole barrier the Fermi level less its valence edge. The spacing is between the two facing planes of atoms. The work of separation parts the two without letting either relax.", "free_sheet": {"structure": "Janus 2H", "lattice_A": [3.237, 3.237], "ionisation_energy_eV": 5.588, "electron_affinity_eV": 3.641}, "values": {"electron_barrier_eV": 0.95, "hole_barrier_eV": 0.998, "work_function_of_slab_underside_eV": 4.654, "vacuum_level_change_on_adding_sheet_eV": 0.679, "rigid_work_of_separation_J_per_m2": 0.299, "spacing_between_outer_planes_A": 3.543}, "cells": [{"contact_thickness": "2 layers", "contact_strains": [0.0102, 0.0102], "area_A2": 117.94, "weight": 0.742, "values": {"electron_barrier_eV": 0.941, "hole_barrier_eV": 1.007, "work_function_of_slab_underside_eV": 4.658, "vacuum_level_change_on_adding_sheet_eV": 0.667, "rigid_work_of_separation_J_per_m2": 0.3, "spacing_between_outer_planes_A": 3.522}, "largest_force_eV_per_A": 0.012, "structure_from_learned_potential": {"cell_A": [[-3.237, 11.212, 0.0], [-8.092, -8.409, 0.0], [0.0, 0.0, 28.747]], "symbols": ["Mo", "S", "Se", "Mo", "S", "Se", "Mo", "S", "Se", "Mo", "S", "Se", "Mo", "S", "Se", "Mo", "S", "Se", "Mo", "S", "Se", "Mo", "S", "Se", "Mo", "S", "Se", "Mo", "S", "Se", "Mo", "S", "Se", "Mo", "S", "Se", "Mo", "S", "Se", "Te", "Te", "Te", "Te", "Te", "Te", "Te", "Te", "Te", "Ni", "Ni", "Ni", "Ni", "Ni", "Ni", "Ni", "Ni", "Ni", "Te", "Te", "Te", "Te", "Te", "Te", "Te", "Te", "Te", "Te", "Te", "Te", "Te", "Te", "Te", "Te", "Te", "Te", "Ni", "Ni", "Ni", "Ni", "Ni", "Ni", "Ni", "Ni", "Ni", "Te", "Te", "Te", "Te", "Te", "Te", "Te", "Te", "Te"], "positions_A": [[-16.492, -4.165, 20.204], [-16.49, -2.301, 21.746], [-16.496, -2.284, 18.54], [-18.115, -1.366, 20.227], [-18.124, 0.512, 21.746], [-18.119, 0.492, 18.539], [-19.741, 1.436, 20.203], [-19.741, 3.313, 21.722], [-19.732, 3.296, 18.506], [-14.876, -1.356, 20.21], [-14.875, 0.515, 21.734], [-14.896, 0.512, 18.522], [-16.504, 1.444, 20.211], [-16.502, 3.319, 21.728], [-16.507, 3.301, 18.512], [-18.12, 4.244, 20.191], [-18.109, 6.111, 21.726], [-18.114, 6.12, 18.511], [-13.262, 1.443, 20.188], [-13.265, 3.307, 21.721], [-13.257, 3.313, 18.505], [-14.882, 4.242, 20.188], [-14.884, 6.107, 21.723], [-14.873, 6.11, 18.505], [-16.494, 7.048, 20.19], [-16.489, 8.914, 21.726], [-16.506, 8.925, 18.511], [-10.024, 1.439, 20.183], [-10.023, 3.3, 21.725], [-10.008, 3.318, 18.509], [-11.639, 4.237, 20.198], [-11.651, 6.101, 21.74], [-11.624, 6.109, 18.531], [-13.261, 7.039, 20.2], [-13.27, 8.912, 21.726], [-13.256, 8.9, 18.51], [-14.879, 9.85, 20.186], [-14.879, 11.719, 21.715], [-14.882, 11.72, 18.498], [-2.149, 7.497, 14.974], [-4.854, 4.67, 14.98], [-1.087, 3.764, 14.97], [-7.548, 1.871, 14.977], [-3.758, 0.941, 14.98], [-0.004, -0.002, 14.974], [-6.449, -1.852, 14.956], [-5.907, 8.399, 14.969], [-8.641, 5.593, 14.957], [-2.699, 5.308, 13.678], [-5.386, 2.49, 13.679], [-1.611, 1.568, 13.679], [-8.081, -0.305, 13.672], [-4.292, -1.243, 13.675], [-3.767, 9.035, 13.665], [-7.01, -4.041, 13.671], [-6.47, 6.222, 13.677], [-9.17, 3.419, 13.67], [-8.63, -2.484, 12.397], [-3.231, 3.125, 12.402], [-7.546, -6.223, 12.397], [-5.918, 0.312, 12.398], [-2.143, -0.61, 12.394], [-9.701, 1.244, 12.388], [-4.846, -3.422, 12.399], [-4.317, 6.857, 12.394], [-7.008, 4.043, 12.399], [-2.158, 7.475, 9.578], [-4.855, 4.672, 9.578], [-1.079, 3.737, 9.578], [-7.552, 1.869, 9.578], [-3.776, 0.934, 9.578], [0.0, 0.0, 9.578], [-6.473, -1.869, 9.578], [-5.934, 8.409, 9.578], [-8.631, 5.606, 9.578], [-2.697, 5.295, 8.311], [-5.394, 2.492, 8.311], [-1.618, 1.557, 8.311], [-8.092, -0.311, 8.311], [-4.316, -1.246, 8.311], [-3.776, 9.032, 8.311], [-7.013, -4.049, 8.311], [-6.473, 6.229, 8.311], [-9.17, 3.426, 8.311], [-8.631, -2.492, 7.0], [-3.237, 3.114, 7.0], [-7.552, -6.229, 7.0], [-5.934, 0.311, 7.0], [-2.158, -0.623, 7.0], [-9.71, 1.246, 7.0], [-4.855, -3.426, 7.0], [-4.316, 6.852, 7.0], [-7.013, 4.049, 7.0]]}, "structure_after_dft": {"cell_A": [[-3.237, 11.212, 0.0], [-8.092, -8.409, 0.0], [0.0, 0.0, 28.747]], "symbols": ["Mo", "S", "Se", "Mo", "S", "Se", "Mo", "S", "Se", "Mo", "S", "Se", "Mo", "S", "Se", "Mo", "S", "Se", "Mo", "S", "Se", "Mo", "S", "Se", "Mo", "S", "Se", "Mo", "S", "Se", "Mo", "S", "Se", "Mo", "S", "Se", "Mo", "S", "Se", "Te", "Te", "Te", "Te", "Te", "Te", "Te", "Te", "Te", "Ni", "Ni", "Ni", "Ni", "Ni", "Ni", "Ni", "Ni", "Ni", "Te", "Te", "Te", "Te", "Te", "Te", "Te", "Te", "Te", "Te", "Te", "Te", "Te", "Te", "Te", "Te", "Te", "Te", "Ni", "Ni", "Ni", "Ni", "Ni", "Ni", "Ni", "Ni", "Ni", "Te", "Te", "Te", "Te", "Te", "Te", "Te", "Te", "Te"], "positions_A": [[-16.489, -4.163, 20.171], [-16.486, -2.3, 21.708], [-16.494, -2.282, 18.502], [-18.114, -1.365, 20.196], [-18.122, 0.513, 21.708], [-18.12, 0.493, 18.503], [-19.739, 1.438, 20.171], [-19.738, 3.315, 21.681], [-19.735, 3.298, 18.463], [-14.874, -1.355, 20.18], [-14.873, 0.517, 21.696], [-14.895, 0.512, 18.485], [-16.504, 1.445, 20.18], [-16.5, 3.321, 21.686], [-16.507, 3.302, 18.468], [-18.118, 4.246, 20.156], [-18.106, 6.112, 21.683], [-18.114, 6.121, 18.464], [-13.261, 1.444, 20.156], [-13.263, 3.308, 21.68], [-13.257, 3.312, 18.46], [-14.88, 4.243, 20.154], [-14.881, 6.108, 21.679], [-14.873, 6.111, 18.459], [-16.493, 7.05, 20.155], [-16.486, 8.915, 21.685], [-16.504, 8.927, 18.468], [-10.023, 1.44, 20.15], [-10.02, 3.302, 21.684], [-10.01, 3.318, 18.468], [-11.638, 4.238, 20.165], [-11.649, 6.101, 21.7], [-11.623, 6.109, 18.49], [-13.259, 7.039, 20.165], [-13.268, 8.912, 21.685], [-13.256, 8.903, 18.47], [-14.877, 9.851, 20.153], [-14.877, 11.72, 21.674], [-14.882, 11.721, 18.453], [-2.158, 7.496, 14.953], [-4.857, 4.668, 14.964], [-1.094, 3.759, 14.947], [-7.553, 1.863, 14.959], [-3.756, 0.94, 14.964], [-0.003, -0.007, 14.953], [-6.455, -1.851, 14.935], [-5.906, 8.402, 14.946], [-8.64, 5.586, 14.936], [-2.705, 5.307, 13.656], [-5.388, 2.49, 13.666], [-1.613, 1.567, 13.656], [-8.086, -0.307, 13.648], [-4.296, -1.24, 13.656], [-3.77, 9.036, 13.636], [-7.013, -4.043, 13.658], [-6.472, 6.223, 13.657], [-9.171, 3.416, 13.647], [-8.636, -2.487, 12.386], [-3.237, 3.122, 12.393], [-7.547, -6.226, 12.386], [-5.921, 0.314, 12.39], [-2.146, -0.609, 12.378], [-9.704, 1.242, 12.37], [-4.848, -3.422, 12.39], [-4.322, 6.855, 12.379], [-7.007, 4.04, 12.39], [-2.158, 7.475, 9.656], [-4.855, 4.672, 9.656], [-1.079, 3.737, 9.656], [-7.552, 1.869, 9.656], [-3.776, 0.934, 9.656], [0.0, 0.0, 9.656], [-6.473, -1.869, 9.656], [-5.934, 8.409, 9.656], [-8.631, 5.606, 9.656], [-2.697, 5.295, 8.387], [-5.394, 2.492, 8.387], [-1.618, 1.557, 8.387], [-8.092, -0.311, 8.387], [-4.316, -1.246, 8.387], [-3.776, 9.032, 8.387], [-7.013, -4.049, 8.387], [-6.473, 6.229, 8.387], [-9.17, 3.426, 8.387], [-8.631, -2.492, 7.081], [-3.237, 3.114, 7.081], [-7.552, -6.229, 7.081], [-5.934, 0.311, 7.081], [-2.158, -0.623, 7.081], [-9.71, 1.246, 7.081], [-4.855, -3.426, 7.081], [-4.316, 6.852, 7.081], [-7.013, 4.049, 7.081]]}}, {"contact_thickness": "2 layers", "contact_strains": [-0.0294, -0.0294], "area_A2": 36.29, "weight": 0.258, "values": {"electron_barrier_eV": 0.975, "hole_barrier_eV": 0.972, "work_function_of_slab_underside_eV": 4.644, "vacuum_level_change_on_adding_sheet_eV": 0.716, "rigid_work_of_separation_J_per_m2": 0.295, "spacing_between_outer_planes_A": 3.601}, "largest_force_eV_per_A": 0.035, "structure_from_learned_potential": {"cell_A": [[6.473, 0.0, 0.0], [-3.237, 5.606, 0.0], [0.0, 0.0, 29.313]], "symbols": ["Mo", "S", "Se", "Mo", "S", "Se", "Mo", "S", "Se", "Mo", "S", "Se", "Te", "Te", "Te", "Ni", "Ni", "Ni", "Te", "Te", "Te", "Te", "Te", "Te", "Ni", "Ni", "Ni", "Te", "Te", "Te"], "positions_A": [[3.244, 1.502, 20.782], [3.243, 3.371, 22.313], [3.246, 3.374, 19.098], [1.627, 4.305, 20.783], [1.623, 6.173, 22.313], [1.623, 6.173, 19.098], [6.481, 1.496, 20.783], [6.48, 3.367, 22.312], [6.482, 3.364, 19.107], [4.862, 4.305, 20.783], [4.863, 6.173, 22.313], [4.868, 6.173, 19.099], [0.003, 0.007, 15.462], [3.251, 1.873, 15.456], [0.01, 3.76, 15.434], [1.088, 1.874, 14.064], [-2.154, 3.747, 14.058], [4.327, 0.012, 14.048], [-1.067, 1.883, 12.69], [2.164, 3.743, 12.691], [2.163, 0.01, 12.693], [0.0, 0.0, 9.764], [3.237, 1.869, 9.764], [0.0, 3.737, 9.764], [1.079, 1.869, 8.403], [-2.158, 3.737, 8.403], [4.316, 0.0, 8.403], [-1.079, 1.869, 7.0], [2.158, 3.737, 7.0], [2.158, 0.0, 7.0]]}, "structure_after_dft": {"cell_A": [[6.473, 0.0, 0.0], [-3.237, 5.606, 0.0], [0.0, 0.0, 29.313]], "symbols": ["Mo", "S", "Se", "Mo", "S", "Se", "Mo", "S", "Se", "Mo", "S", "Se", "Te", "Te", "Te", "Ni", "Ni", "Ni", "Te", "Te", "Te", "Te", "Te", "Te", "Ni", "Ni", "Ni", "Te", "Te", "Te"], "positions_A": [[3.245, 1.502, 20.686], [3.246, 3.37, 22.21], [3.247, 3.373, 18.993], [1.626, 4.302, 20.688], [1.625, 6.171, 22.209], [1.623, 6.17, 18.992], [6.481, 1.497, 20.688], [6.482, 3.366, 22.213], [6.482, 3.362, 19.004], [4.866, 4.303, 20.688], [4.865, 6.172, 22.21], [4.866, 6.172, 18.992], [-0.006, 0.002, 15.403], [3.243, 1.866, 15.403], [0.004, 3.753, 15.376], [1.082, 1.871, 14.026], [-2.16, 3.742, 14.023], [4.319, 0.008, 14.01], [-1.075, 1.876, 12.694], [2.16, 3.74, 12.695], [2.157, 0.005, 12.699], [0.0, 0.0, 9.891], [3.237, 1.869, 9.891], [0.0, 3.737, 9.891], [1.079, 1.869, 8.565], [-2.158, 3.737, 8.565], [4.316, 0.0, 8.565], [-1.079, 1.869, 7.188], [2.158, 3.737, 7.188], [2.158, 0.0, 7.188]]}}], "notes_on_the_results": {"notes": ["the sheet is polar, so its ionisation energy and affinity are those of the side that faces the contact; on the free sheet's far side the vacuum level differs from that side's by +0.74 eV, in r²SCAN"]}, "run_times": ["starting structure from the learned potential PET-MAD, 2 runs (30 to 93 atoms): 22 to 65 s each on 16 vCPUs (AMD EPYC).", "r²SCAN+rVV10 relaxation in our DFT code, 2 runs (30 to 93 atoms): 137 to 1,172 s each on 16 vCPUs (AMD EPYC).", "r²SCAN+rVV10 single point in our DFT code (93 atoms): 125 s on 60 vCPUs (AMD EPYC).", "r²SCAN+rVV10 single points on the whole and its two parts in our DFT code, 2 runs (30 to 93 atoms): 75 to 290 s each on 16 vCPUs (AMD EPYC).", "r²SCAN+rVV10 single point in our DFT code (30 atoms): 105 s on 16 vCPUs (AMD EPYC)."]}